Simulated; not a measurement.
{"formula": "Bi4As2S3", "space_group": "P-3m1", "property": "lattice thermal conductivity", "of": {"temperature_K": 300}, "method": {"name": "the phonons' Boltzmann equation with three-phonon, four-phonon and isotope scattering, and wave-like tunnelling between branches, on forces from r²SCAN+rVV10", "program": "The DFT code, phono3py 4.13 and FourPhonon 1.3, with our own scripts for the force constants", "known_error": "Our test against measurement left out runs that failed such a check."}, "notes": ["The crystal is taken as perfectly ordered, and any mixing of its elements on one kind of site, as in a solid solution, would usually lower the conductivity, and greatly if their masses differ widely.", "An element's sites are numbered in the order in which the structure lists them.", "Wavevectors q are in the reciprocal axes of the conventional cell.", "The vibrations are calculated without spin–orbit coupling, which can shift them with such heavy atoms.", "The remaining notes are on the crystal's structure and ground state.", "Without spin–orbit coupling, the gap in r²SCAN+rVV10 of a compound of Pb, Bi or Po can be far wider than the real one, as it is in PbTe and Bi₂Te₃.", "With spin–orbit coupling a gap in r²SCAN+rVV10 is usually too narrow, so it needn't be nearer the real one than the gap without."], "caution": "Some of these results are doubtful; see the notes after them.", "structure": {"cell": {"a": 4.109, "c": 16.239}, "sites": [["Bi", "2c", 0, 0, 0.3339], ["Bi", "2d", "1/3", "2/3", 0.1126], ["As", "2d", "1/3", "2/3", 0.7887], ["S", "1a", 0, 0, 0], ["S", "2d", "1/3", "2/3", 0.4179]], "relaxed_in": "r²SCAN+rVV10", "starting_structure": "a calculated one from the Alexandria database"}, "values": {"conductivity_W_per_m_K": null}, "ground_state": {"method": "r²SCAN+rVV10", "program": "dft", "energy_above_hull_meV_per_atom": 60, "magnetic_order": "none"}, "notes_on_the_results": {"notes": ["The conductivity isn't settled, since much of the heat would pass by tunnelling between modes, which this method overestimates in a crystal of weakly bound layers, chains or molecules.", "The solution itself came to 1.18 W/(m K), as a mean over directions. That and the figures below may be far off, and count as no values. The force constants were fitted to the forces in 100 randomly displaced supercells, with Born charges found by perturbation theory with r²SCAN.", "By direction, the solution came to 1.49 W/(m K) in the plane of a and b, and 0.57 along c. The lowest isn't settled, since much of it is tunnelling between modes, which this method overestimates across weakly bound layers or chains.", "The heat capacity is 1.52 MJ/(m³ K). In displacements as large as classical thermal motion's, the cubic forces are 20% of the harmonic ones. The strongest bonds set that figure, which says little of a loosely held atom. Over all the modes, most of which carry little heat, the phonons' widths are on average 5.9% of their frequencies. Four-phonon collisions make 12% of the scattering of those that carry the heat.", "Half of the heat is carried by phonons below 37 cm⁻¹, and nine tenths below 119, in a spectrum that reaches 249. Half is carried by free paths of over 7.1 nm, in modes that hold 2.3% of the heat capacity. Half is carried by phonons that are faster than 1.4 km/s, and half by those that live longer than 5.7 ps. These medians follow whichever modes still carry the heat, so more scattering can raise them.", "By frequency, in steps of 20 cm⁻¹ from zero, the shares of the heat are 20, 34, 20, 9, 4, 3, 3 and 4%, with 3% above 160. By branch, counted from the lowest at each wavevector, the first 6 carry 19, 11, 11, 18, 6 and 4%, and the other 21 together 29%.", "These are the 8 modes with the largest shares of the heat on this mesh of 1,125 wavevectors, each with its number of equivalent wavevectors, its frequency, speed and lifetime, and their joint share: branch 4 at q = (1/15, 0, 0), ×6, 23 cm⁻¹, 3.5 km/s, 24 ps, 6.1%; branch 3 at q = (0, 0, 1/5), ×2, 12 cm⁻¹, 2.6 km/s, 170 ps, 5.2%; branch 4 at q = (1/15, 0, 1/5), ×6, 23 cm⁻¹, 2.9 km/s, 30 ps, 4.1%; branch 1 at q = (1/15, 0, 0), ×6, 10 cm⁻¹, 2.0 km/s, 42 ps, 3.6%; branch 1 at q = (0, 1/15, 1/5), ×6, 10 cm⁻¹, 1.4 km/s, 74 ps, 2.3%; branch 1 at q = (1/15, 0, 1/5), ×6, 13 cm⁻¹, 1.8 km/s, 29 ps, 1.6%; branch 1 at q = (1/15, 1/15, 1/5), ×12, 16 cm⁻¹, 1.5 km/s, 18 ps, 1.1%; branch 5 at q = (0, 1/15, 1/5), ×6, 30 cm⁻¹, 3.0 km/s, 5.9 ps, 0.9%. The modes nearest Γ also stand for the longer waves that the mesh misses, so their shares, and those of the lowest frequencies, depend on the mesh.", "It would be 11% higher without four-phonon scattering, the same with one isotope of each element, and 2% lower by relaxation times, which treat every collision as resisting the flow. Tunnelling between modes gives 24% of it, or 0.28 W/(m K), which is left out of the shares of the heat above. Our own correction for the longest sound waves, which phono3py's mesh samples poorly, gives 8% of the conductivity. In grains of 100 nm, whose walls scatter every phonon, it is 1.00 W/(m K), or 85% as much. Of the heat in those grains, tunnelling aside, half is carried below 43 cm⁻¹ and nine tenths below 136, and the lowest three branches carry 38%. Tunnelling isn't calculated again for the mean values without four-phonon scattering, with one isotope of each element and in grains, but is held at 0.28 W/(m K).", "By the fitted force constants, the lowest optical mode at Γ is 20 cm⁻¹, moving the atoms mostly perpendicular to c, with 92% of its kinetic energy on Bi (69% on Bi1 and 24% on Bi2); and the lowest mode of the waves that double the cell, at A, is 11 cm⁻¹, moving the atoms mostly perpendicular to c, with 91% of its kinetic energy on Bi (54% on Bi1 and 37% on Bi2). Under 40 cm⁻¹ the fit can be off by tens of cm⁻¹, and can hide a weak instability.", "At 300 K its phonons are strongly damped. Heat then also shifts their frequencies, which is left out, and can change the value by a third or more.", "Its harmonic spectrum, by frozen waves, leaves it unsettled whether any mode is imaginary. The lowest came out at 9i cm⁻¹ at Γ.", "The remaining notes are on the crystal's structure and ground state.", "The crystal's relaxation moved far from the starting structure."]}, "run_times": {"this_property": ["Drawing of randomly displaced supercells: 1 s on 4 vCPUs (AMD EPYC).", "r²SCAN+rVV10 single point, 84 runs: from 8 s (36 atoms, 6 k-points) to 39 s (45 atoms, 24 k-points) on 16 vCPUs (AMD EPYC), summing to 18 min.", "r²SCAN+rVV10 single point, 20 runs: from 18 s (27 atoms, 8 k-points) to 23 s (27 atoms, 9 k-points) on 4 vCPUs (AMD EPYC), summing to 6.8 min.", "r²SCAN DFPT permittivity and Born charges with their ground state (9 atoms, 144 k-points, 972-point k-mesh for the density and further k-points of its own for the field's response): 2.9 min on 16 vCPUs (AMD EPYC).", "phono3py and FourPhonon, phonon Boltzmann transport with three-phonon scattering and randomly sampled four-phonon processes, after a fit of force constants to given forces (9 atoms, 1,125 three-phonon q-points): 3.0 min on 16 vCPUs (Intel Xeon).", "Together these used 6.7 vCPU-hours."]}}